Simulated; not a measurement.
{"subject": "A step of wet etching: the Si–C bond of SiF₃–CH₂OH, attacked in water by OH⁻, with 3 further water molecules", "context": "The cluster is a free molecule that stands for one site of a low-k film, as made or after a plasma, with no lattice to hold it. The etchant is met in TMAH, KOH and ammonia baths. Clusters and etchants are crossed systematically, so this needn't be a workable etch, and one step's rate isn't a film's etch rate.", "cluster_smiles": "O[CH2:2][Si:1](F)(F)F", "etchant_smiles": "[OH-:3]", "numbered_atoms": "1 is the centre, 2 leaves it, and 3 or an atom like it attacks. Protons on N, O, S and halogens are free to move, so the names are of the starting forms.", "total_charge": -1, "method": {"search": "A learned potential (OrbMol-v2), with a correction for the solvent that we fitted to DFT, searched at random for the complexes, intermediates and saddles, with protons passing directly or by way of the other molecules. It kept only paths on which the named etchant breaks the named bond, though a water may bind the centre too, and which leave the cluster's other bonds whole. So an attack by another of the molecules, on another bond or on a capping group may be faster. Most of that search ran on a quicker network that we taught to copy the potential, which then refined the lowest. All structures are closed shells, so no path by way of radicals, or of the solid's own electrons and holes, was searched.", "structures_and_vibrations": "B3LYP-D4 in PySCF, in a C-PCM continuum of water with SMD's radii (but at least 2 Å for metals), then converged the lowest candidates, followed each saddle downhill to both its ends by relaxations in short steps, and gave the vibrations, by differences of its forces. Its basis is def2-SVP on H to F, and def2-TZVP on heavier atoms without the main groups' f functions, with diffuse functions on N, chalcogens and halogens. Every structure, vibration and energy here is from DFT or beyond. ", "energies": "Final energies are single points by PySCF, in the def2-TZVPD basis with density fitting, in SMD's continuum of water at 25 °C, with SMD18's radii for Br and I and at least 2 Å for each metal. Elements past Kr have def2's scalar-relativistic core potentials, and there is no other relativity, no spin–orbit coupling and no counterpoise correction. The second continuum is C-PCM, with 1.2 times the van der Waals radii (1.32 Å for H, and at least 2.4 Å for metals) and no surface tensions. The values in a vacuum are on the same structures. There most ions with two or more negative charges don't bind their last electrons, which only the basis holds in. CCSD(T) is a composite estimate of its basis limit in a vacuum, with ωB97M-V's solvation energy added: Hartree–Fock in quadruple zeta, MP2's correlation extrapolated from triple and quadruple zeta (both by PySCF), and Psi4's DLPNO-CCSD(T) less its local MP2 in triple zeta, with its normal cut-offs, but for a tight one on pairs and looser ones on triples. The bases are jun-cc-pV(n+d)Z for H, B to F and Al to Cl, cc-pwCVnZ for the d block, and aug-cc-pwCVnZ less its highest diffuse shell for the heavier p block, with core potentials from Cu on. The d block's outer cores and the heavier p block's d shells are correlated, and other cores are frozen. On 14 small reactions of ours, the local approximation was 0.014 eV (0.6% of their mean size) from canonical CCSD(T) on average, and at most 0.04 eV (3%), and bound every complex a little too weakly.", "charges_and_bond_orders": "Charges, Wiberg's bond orders (both in intrinsic atomic orbitals) and frontier levels are ωB97M-V's in SMD. Atoms are numbered by their lines in that point's own structure, and angles are in degrees.", "free_energies": "A free energy adds to each method's energy the zero-point and thermal terms of a rigid rotor and harmonic oscillator, with Grimme's free-rotor entropy for soft modes, at 1 mol/L. Each state is the lowest arrangement that was found for it, with no symmetry number or entropy of conformers, so values are for one bond. Changes of conformer and of hydrogen bonds, the moves of protons away from an intermediate's centre or within the reactants' and products' complexes, and a metal's uptake of water are all taken to be fast.", "barriers_and_rates": "The barrier is the largest rise in free energy along the path, from the separate reactants, their complex, or any intermediate that is reached before that rise's top. B3LYP-D4, with estimated thermal terms, judges which minima off the path are so reached. But where such a minimum seemed deep enough to raise the barrier, and its way in lay within about 30 kJ/mol of that top, ωB97M-V at 25 °C settles it for all methods. Every method's barrier is along the path that is lowest by ωB97M-V, which needn't be its own lowest. Rates are Eyring's, with no tunnelling or recrossing. The continuum is that of pure water at 25 °C at every temperature, which is a rough stand-in for a hot or concentrated bath, and its own entropy is counted in the energy. Bringing molecules together costs a gas's entropy here, so a barrier from the separate reactants probably grows too fast with temperature, by roughly 15 kJ/mol in 100 K, and these rates give no reliable activation energy."}, "known_errors": "These calculations missed their check against measurements, in every method. On 31 measured rates of molecules in water, ωB97M-V's barriers are 13 kJ/mol (17%) off on average, which is over a hundredfold in rate. It orders 49 of 53 clearly different pairs of molecules' rates rightly, but its differences are about as far off as the measured ones are large. Against 19 etch rates of Si, Ge and their compounds, each taken as one site's barrier, it's 27 kJ/mol (30%) off, and orders only 16 of 21 clear pairs rightly, so it doesn't predict selectivities. Its 22 activation energies are 30 kJ/mol (51%) too low on average. No molecule tested an oxidation, fluoride's attack on Si, or any bond of Si or Ge but Si–O, and nothing tested HfO₂, ZrO₂, a low-k film or any III–V compound but AlN. Water's own path also runs in such a bath, so a barrier above water's doesn't mean that this etchant slows the step. In our own tests, three new searches in place of the one, with an earlier and less thorough way of following them up, moved 102 barriers by 4 kJ/mol (6%) on average, 13 of them by over 10, and by at most 26. Converging and vibrating the structures again in a triple-zeta basis on every atom moved 21 smaller cases' barriers by 1.2 kJ/mol (1.4%) on average, and by at most 4. The forces leave out the grid's response. Adding it, on a finer grid, moved 34 structures' free energies by 0.3 kJ/mol on average (0.4% of a typical barrier), and by at most 3.", "separate_reactants": {"about": "The zero of every level is the cluster alone at 1 mol/L, and the etchant together with its waters at 1 mol/L, each in the continuum.", "cluster": {"centre": "Si3", "centre's_charge": 2.05, "centre's_neighbours": [{"atoms": "Si3–C2", "group": "CH₂(O), which leaves", "length_ang": 1.845, "bond_order": 0.8, "charge": -0.49}, {"atoms": "Si3–F4", "group": "F", "length_ang": 1.594, "bond_order": 0.66, "charge": -0.57, "hydrogen_bonds_accepted": 0, "angle_from_the_leaving_atom": 113}, {"atoms": "Si3–F5", "group": "F", "length_ang": 1.594, "bond_order": 0.66, "charge": -0.57, "hydrogen_bonds_accepted": 0, "angle_from_the_leaving_atom": 113}, {"atoms": "Si3–F6", "group": "F", "length_ang": 1.593, "bond_order": 0.66, "charge": -0.57, "hydrogen_bonds_accepted": 0, "angle_from_the_leaving_atom": 111}], "highest_filled_eV": -10.919, "lowest_empty_eV": 0.806}, "etchant_with_its_waters": {"molecules": "OH⁻ + 3 H₂O", "highest_filled_eV": -9.85}}, "mechanism": "associative: the centre takes a new group, and the bond breaks afterwards", "lowest_path_found": [{"point": "the reactants' complex", "molecules": "SiCH₂OF₃⁻ + 4 H₂O", "free_energy_at_25_C_kJ_per_mol": {"ωB97M-V": 8.1, "PBE0-D3(BJ)": 4.2, "r²SCAN-D4": 0.0, "LC-ωPBE-D3(BJ)": 11.7, "CCSD(T)": 9.6, "ωB97M-V in C-PCM": 5.6}, "energy_without_thermal_terms_by_ωB97M-V_kJ_per_mol": -50.8, "centre": "Si3", "centre's_charge": 1.99, "centre's_neighbours": [{"atoms": "Si3–C2", "group": "CH₂(O), which leaves", "length_ang": 1.848, "bond_order": 0.83, "charge": -0.49}, {"atoms": "Si3–F4", "group": "F", "length_ang": 1.603, "bond_order": 0.65, "charge": -0.57, "hydrogen_bonds_accepted": 0, "angle_from_the_leaving_atom": 114}, {"atoms": "Si3–F5", "group": "F", "length_ang": 1.601, "bond_order": 0.65, "charge": -0.57, "hydrogen_bonds_accepted": 0, "angle_from_the_leaving_atom": 113}, {"atoms": "Si3–F6", "group": "F", "length_ang": 1.602, "bond_order": 0.65, "charge": -0.57, "hydrogen_bonds_accepted": 0, "angle_from_the_leaving_atom": 114}], "imaginary_modes_counted_as_real_per_cm": ["18i"]}, {"point": "saddle 1", "what": "Between the two ends of its descents, Si3–O9 forms and H17 moves from O9 to O1.", "unstable_mode_per_cm": "76i", "that_mode_mostly_changes": ["Si3–O9"], "free_energy_at_25_C_kJ_per_mol": {"ωB97M-V": 18.3, "PBE0-D3(BJ)": 16.1, "r²SCAN-D4": 10.5, "LC-ωPBE-D3(BJ)": 23.3, "CCSD(T)": 21.6, "ωB97M-V in C-PCM": 12.7}, "energy_without_thermal_terms_by_ωB97M-V_kJ_per_mol": -45.8, "centre": "Si3", "centre's_charge": 1.94, "centre's_neighbours": [{"atoms": "Si3–C2", "group": "CH₂(O), which leaves", "length_ang": 1.868, "bond_order": 0.83, "charge": -0.47}, {"atoms": "Si3–F4", "group": "F", "length_ang": 1.62, "bond_order": 0.62, "charge": -0.59, "hydrogen_bonds_accepted": 0, "angle_from_the_leaving_atom": 104}, {"atoms": "Si3–F5", "group": "F", "length_ang": 1.604, "bond_order": 0.65, "charge": -0.58, "hydrogen_bonds_accepted": 0, "angle_from_the_leaving_atom": 119}, {"atoms": "Si3–F6", "group": "F", "length_ang": 1.605, "bond_order": 0.64, "charge": -0.58, "hydrogen_bonds_accepted": 0, "angle_from_the_leaving_atom": 120}, {"atoms": "Si3–O9", "group": "OH₂", "length_ang": 2.705, "bond_order": 0.1, "charge": -0.8, "hydrogen_bonds_accepted": 1, "angle_from_the_leaving_atom": 79}], "other_changing_bonds": [{"atoms": "O1–H17", "length_ang": 1.491, "bond_order": 0.21}, {"atoms": "O9–H17", "length_ang": 1.034, "bond_order": 0.65}]}, {"point": "intermediate 1", "what": "an adduct", "molecules": "SiCH₄O₂F₃⁻ + 3 H₂O", "free_energy_at_25_C_kJ_per_mol": {"ωB97M-V": -75.7, "PBE0-D3(BJ)": -67.2, "r²SCAN-D4": -72.8, "LC-ωPBE-D3(BJ)": -70.7, "CCSD(T)": -72.1, "ωB97M-V in C-PCM": -79.9}, "energy_without_thermal_terms_by_ωB97M-V_kJ_per_mol": -157.8, "centre": "Si3", "centre's_charge": 1.89, "centre's_neighbours": [{"atoms": "Si3–C2", "group": "CH₂(O), which leaves", "length_ang": 1.891, "bond_order": 0.74, "charge": -0.49}, {"atoms": "Si3–F4", "group": "F", "length_ang": 1.725, "bond_order": 0.47, "charge": -0.63, "hydrogen_bonds_accepted": 1, "angle_from_the_leaving_atom": 90}, {"atoms": "Si3–F5", "group": "F", "length_ang": 1.646, "bond_order": 0.6, "charge": -0.6, "hydrogen_bonds_accepted": 0, "angle_from_the_leaving_atom": 120}, {"atoms": "Si3–F6", "group": "F", "length_ang": 1.742, "bond_order": 0.47, "charge": -0.65, "hydrogen_bonds_accepted": 0, "angle_from_the_leaving_atom": 92}, {"atoms": "Si3–O10", "group": "OH", "length_ang": 1.678, "bond_order": 0.7, "charge": -0.89, "hydrogen_bonds_accepted": 1, "angle_from_the_leaving_atom": 123}]}, {"point": "saddle 2", "what": "Between the two ends of its descents, Si3–O7 forms, Si3–C2 breaks and H14 moves from O7 to C2.", "unstable_mode_per_cm": "1497i", "that_mode_mostly_changes": ["C2–H14", "O7–H14"], "free_energy_at_25_C_kJ_per_mol": {"ωB97M-V": 63.1, "PBE0-D3(BJ)": 68.7, "r²SCAN-D4": 52.2, "LC-ωPBE-D3(BJ)": 67.7, "CCSD(T)": 75.9, "ωB97M-V in C-PCM": 57.2}, "energy_without_thermal_terms_by_ωB97M-V_kJ_per_mol": -10.0, "centre": "Si3", "centre's_charge": 1.93, "centre's_neighbours": [{"atoms": "Si3–C2", "group": "CH₂(O), which leaves", "length_ang": 2.265, "bond_order": 0.32, "charge": -0.46}, {"atoms": "Si3–F4", "group": "F", "length_ang": 1.702, "bond_order": 0.5, "charge": -0.63, "hydrogen_bonds_accepted": 1, "angle_from_the_leaving_atom": 86}, {"atoms": "Si3–F5", "group": "F", "length_ang": 1.683, "bond_order": 0.51, "charge": -0.64, "hydrogen_bonds_accepted": 0, "angle_from_the_leaving_atom": 87}, {"atoms": "Si3–F6", "group": "F", "length_ang": 1.681, "bond_order": 0.53, "charge": -0.63, "hydrogen_bonds_accepted": 0, "angle_from_the_leaving_atom": 88}, {"atoms": "Si3–O7", "group": "OH₂", "length_ang": 1.854, "bond_order": 0.43, "charge": -0.83, "hydrogen_bonds_accepted": 0, "angle_from_the_leaving_atom": 77}, {"atoms": "Si3–O10", "group": "OH", "length_ang": 1.71, "bond_order": 0.63, "charge": -0.89, "hydrogen_bonds_accepted": 1, "angle_from_the_leaving_atom": 174}], "other_changing_bonds": [{"atoms": "C2–H14", "length_ang": 1.442, "bond_order": 0.34}, {"atoms": "O7–H14", "length_ang": 1.195, "bond_order": 0.42}]}, {"point": "the products' complex", "molecules": "SiH₂O₂F₃⁻ + CH₄O + 2 H₂O", "free_energy_at_25_C_kJ_per_mol": {"ωB97M-V": -181.5, "PBE0-D3(BJ)": -168.8, "r²SCAN-D4": -182.0, "LC-ωPBE-D3(BJ)": -174.3, "CCSD(T)": -180.6, "ωB97M-V in C-PCM": -191.8}, "energy_without_thermal_terms_by_ωB97M-V_kJ_per_mol": -260.5, "centre": "Si3", "centre's_charge": 1.99, "centre's_neighbours": [{"atoms": "Si3–C2", "group": "CH₃(O), which leaves", "length_ang": 4.469, "bond_order": 0, "charge": -0.21}, {"atoms": "Si3–F4", "group": "F", "length_ang": 1.65, "bond_order": 0.58, "charge": -0.61, "hydrogen_bonds_accepted": 0}, {"atoms": "Si3–F5", "group": "F", "length_ang": 1.713, "bond_order": 0.49, "charge": -0.66, "hydrogen_bonds_accepted": 0}, {"atoms": "Si3–F6", "group": "F", "length_ang": 1.707, "bond_order": 0.49, "charge": -0.66, "hydrogen_bonds_accepted": 0}, {"atoms": "Si3–O7", "group": "OH", "length_ang": 1.657, "bond_order": 0.73, "charge": -0.95, "hydrogen_bonds_accepted": 0}, {"atoms": "Si3–O9", "group": "OH", "length_ang": 1.684, "bond_order": 0.67, "charge": -0.89, "hydrogen_bonds_accepted": 1}]}], "barrier": {"at_25_C_kJ_per_mol": {"ωB97M-V": 138.8, "PBE0-D3(BJ)": 135.8, "r²SCAN-D4": 125.0, "LC-ωPBE-D3(BJ)": 138.4, "CCSD(T)": 148.0, "ωB97M-V in C-PCM": 137.1}, "range_over_the_methods_kJ_per_mol": 23.0, "that_range_as_percent_of_ωB97M-V's_barrier": 17, "by_ωB97M-V_it_runs": "from intermediate 1 to saddle 2", "its_parts_by_ωB97M-V_kJ_per_mol": {"energy_in_a_vacuum": 165.9, "the_continuum": -18.2, "zero_point_energy": -12.5, "thermal_enthalpy": -2.5, "minus_T_times_entropy": 6.0}, "the_same_rise_by_the_structures'_B3LYP-D4_kJ_per_mol": 153.2}, "rates": [{"celsius": 25, "barrier_by_ωB97M-V_kJ_per_mol": 138.8, "log10_of_the_rate_per_second_with_1_mol_per_L_of_etchant": {"ωB97M-V": -11.5, "PBE0-D3(BJ)": -11.0, "r²SCAN-D4": -9.1, "LC-ωPBE-D3(BJ)": -11.4, "CCSD(T)": -13.1, "ωB97M-V in C-PCM": -11.2}, "log10_of_the_dilute_rate_constant_from_the_separate_reactants_by_ωB97M-V_L_per_mol_s": 1.7}, {"celsius": 80, "barrier_by_ωB97M-V_kJ_per_mol": 139.7, "log10_of_the_rate_per_second_with_1_mol_per_L_of_etchant": {"ωB97M-V": -7.8, "PBE0-D3(BJ)": -7.4, "r²SCAN-D4": -5.7, "LC-ωPBE-D3(BJ)": -7.7, "CCSD(T)": -9.2, "ωB97M-V in C-PCM": -7.5}}], "another_path": {"mechanism": "associative: the centre takes a new group, and the bond breaks afterwards", "points": ["the reactants' complex", "saddle 1", "intermediate 1", {"point": "saddle 3", "what": "Between the two ends of its descents, Si3–O10 forms.", "unstable_mode_per_cm": "61i", "that_mode_mostly_changes": ["Si3–O10"], "free_energy_at_25_C_kJ_per_mol": {"ωB97M-V": -33.5, "PBE0-D3(BJ)": -19.3, "r²SCAN-D4": -30.1, "LC-ωPBE-D3(BJ)": -24.4, "CCSD(T)": -26.5, "ωB97M-V in C-PCM": -40.0}, "energy_without_thermal_terms_by_ωB97M-V_kJ_per_mol": -117.5, "note": "By ωB97M-V, with the thermal terms, it lies under a neighbouring minimum, and so is no barrier from that side.", "centre": "Si3", "centre's_charge": 1.87, "centre's_neighbours": [{"atoms": "Si3–C2", "group": "CH₂(O), which leaves", "length_ang": 1.915, "bond_order": 0.72, "charge": -0.47}, {"atoms": "Si3–F4", "group": "F", "length_ang": 1.711, "bond_order": 0.5, "charge": -0.65, "hydrogen_bonds_accepted": 0, "angle_from_the_leaving_atom": 88}, {"atoms": "Si3–F5", "group": "F", "length_ang": 1.663, "bond_order": 0.56, "charge": -0.63, "hydrogen_bonds_accepted": 0, "angle_from_the_leaving_atom": 105}, {"atoms": "Si3–F6", "group": "F", "length_ang": 1.679, "bond_order": 0.56, "charge": -0.62, "hydrogen_bonds_accepted": 0, "angle_from_the_leaving_atom": 156}, {"atoms": "Si3–O7", "group": "OH", "length_ang": 1.753, "bond_order": 0.58, "charge": -0.9, "hydrogen_bonds_accepted": 1, "angle_from_the_leaving_atom": 91}, {"atoms": "Si3–O10", "group": "OH₂", "length_ang": 2.687, "bond_order": 0.1, "charge": -0.78, "hydrogen_bonds_accepted": 0, "angle_from_the_leaving_atom": 80}]}, {"point": "intermediate 2", "what": "an adduct", "molecules": "SiCH₆O₃F₃⁻ + 2 H₂O", "free_energy_at_25_C_kJ_per_mol": {"ωB97M-V": -33.4, "PBE0-D3(BJ)": -19.4, "r²SCAN-D4": -31.4, "LC-ωPBE-D3(BJ)": -26.2, "CCSD(T)": -23.6, "ωB97M-V in C-PCM": -40.7}, "energy_without_thermal_terms_by_ωB97M-V_kJ_per_mol": -122.2, "centre": "Si3", "centre's_charge": 1.84, "centre's_neighbours": [{"atoms": "Si3–C2", "group": "CH₂(O), which leaves", "length_ang": 1.932, "bond_order": 0.69, "charge": -0.48}, {"atoms": "Si3–F4", "group": "F", "length_ang": 1.697, "bond_order": 0.52, "charge": -0.65, "hydrogen_bonds_accepted": 0, "angle_from_the_leaving_atom": 98}, {"atoms": "Si3–F5", "group": "F", "length_ang": 1.715, "bond_order": 0.49, "charge": -0.66, "hydrogen_bonds_accepted": 0, "angle_from_the_leaving_atom": 89}, {"atoms": "Si3–F6", "group": "F", "length_ang": 1.707, "bond_order": 0.52, "charge": -0.65, "hydrogen_bonds_accepted": 0, "angle_from_the_leaving_atom": 169}, {"atoms": "Si3–O7", "group": "OH₂", "length_ang": 2.077, "bond_order": 0.29, "charge": -0.71, "hydrogen_bonds_accepted": 0, "angle_from_the_leaving_atom": 87}, {"atoms": "Si3–O8", "group": "OH", "length_ang": 1.78, "bond_order": 0.54, "charge": -0.89, "hydrogen_bonds_accepted": 2, "angle_from_the_leaving_atom": 92}]}, {"point": "saddle 4", "what": "Between the two ends of its descents, Si3–C2 breaks and H19 moves from O10 to C2.", "unstable_mode_per_cm": "1490i", "that_mode_mostly_changes": ["C2–H19", "O10–H19"], "free_energy_at_25_C_kJ_per_mol": {"ωB97M-V": 66.5, "PBE0-D3(BJ)": 70.4, "r²SCAN-D4": 54.6, "LC-ωPBE-D3(BJ)": 70.5, "CCSD(T)": 78.5, "ωB97M-V in C-PCM": 59.3}, "energy_without_thermal_terms_by_ωB97M-V_kJ_per_mol": -9.9, "centre": "Si3", "centre's_charge": 1.93, "centre's_neighbours": [{"atoms": "Si3–C2", "group": "CH₂(O), which leaves", "length_ang": 2.266, "bond_order": 0.31, "charge": -0.48}, {"atoms": "Si3–F4", "group": "F", "length_ang": 1.69, "bond_order": 0.52, "charge": -0.64, "hydrogen_bonds_accepted": 0, "angle_from_the_leaving_atom": 85}, {"atoms": "Si3–F5", "group": "F", "length_ang": 1.687, "bond_order": 0.53, "charge": -0.64, "hydrogen_bonds_accepted": 0, "angle_from_the_leaving_atom": 91}, {"atoms": "Si3–F6", "group": "F", "length_ang": 1.672, "bond_order": 0.55, "charge": -0.63, "hydrogen_bonds_accepted": 0, "angle_from_the_leaving_atom": 173}, {"atoms": "Si3–O7", "group": "OH", "length_ang": 1.732, "bond_order": 0.6, "charge": -0.92, "hydrogen_bonds_accepted": 1, "angle_from_the_leaving_atom": 86}, {"atoms": "Si3–O10", "group": "OH₂", "length_ang": 1.847, "bond_order": 0.42, "charge": -0.82, "hydrogen_bonds_accepted": 0, "angle_from_the_leaving_atom": 77}], "other_changing_bonds": [{"atoms": "C2–H19", "length_ang": 1.459, "bond_order": 0.34}, {"atoms": "O10–H19", "length_ang": 1.188, "bond_order": 0.43}]}, "the products' complex"], "barrier_at_25_C_kJ_per_mol": {"ωB97M-V": 142.2, "PBE0-D3(BJ)": 137.6, "r²SCAN-D4": 127.4, "LC-ωPBE-D3(BJ)": 141.2, "CCSD(T)": 150.7, "ωB97M-V in C-PCM": 139.2}}, "net_reaction": {"about": "That bond's reaction with the neutral reagent, between separate molecules in the continuum with no explicit water, each at 1 mol/L but for water, which is pure. Against eight measured equilibria, ωB97M-V's net reactions are 28 kJ/mol (109%) too favourable for the four in which HF replaces a borate's OH, and 6 (47%) off on average for the rest.", "smiles": "O + OC[Si](F)(F)F >> CO + O[Si](F)(F)F", "free_energy_at_25_C_kJ_per_mol": {"ωB97M-V": -110.1, "PBE0-D3(BJ)": -105.7, "r²SCAN-D4": -115.3, "LC-ωPBE-D3(BJ)": -106.0, "CCSD(T)": -114.0, "ωB97M-V in C-PCM": -116.5}, "energy_without_thermal_terms_by_ωB97M-V_kJ_per_mol": -100.0}, "starts_in_the_search": 8530, "series": ["SiF₃ bound to an organic group, in which what changes is the group that leaves", "SiF₃–CH₂OH with each etchant"], "structures_ang": {"the separate cluster": ["O -0.193 0.431 1.613", "C -0.489 0.531 0.222", "Si 0.555 -0.676 -0.704", "F 2.118 -0.425 -0.519", "F 0.308 -2.189 -0.265", "F 0.264 -0.604 -2.269", "H -0.731 1.080 2.092", "H -1.551 0.310 0.005", "H -0.282 1.542 -0.176"], "the reactants' complex": ["O -0.618 -0.248 0.333", "C -0.821 0.985 0.975", "Si 0.404 2.238 0.389", "F 0.281 3.663 1.112", "F 1.926 1.787 0.604", "F 0.295 2.554 -1.177", "O -0.609 -0.405 -2.262", "O -2.357 -2.042 1.078", "O 1.656 -1.426 0.762", "O 2.158 -0.845 -1.951", "H -0.846 0.460 -2.627", "H -1.837 1.402 0.798", "H -0.726 0.916 2.080", "H -0.665 -0.294 -1.253", "H -2.096 -2.313 1.969", "H -1.675 -1.342 0.808", "H 0.749 -0.978 0.644", "H 1.461 -2.363 0.903", "H 2.098 -1.091 -1.001", "H 1.222 -0.658 -2.186"], "saddle 1": ["O -0.381 -0.305 0.714", "C -0.592 1.076 0.667", "Si -0.518 1.950 -0.982", "F -0.743 3.509 -0.605", "F 0.878 2.010 -1.768", "F -1.689 1.720 -2.057", "O -2.435 -1.594 1.686", "O 2.108 -0.808 1.299", "O -0.118 -0.614 -1.747", "O 2.602 -1.198 -1.439", "H -1.630 -1.093 1.336", "H -1.584 1.369 1.077", "H 0.142 1.639 1.287", "H -2.359 -1.544 2.650", "H 2.129 -1.617 1.830", "H 1.124 -0.634 1.117", "H -0.263 -0.673 -0.725", "H -0.889 -1.031 -2.157", "H 1.672 -1.060 -1.720", "H 2.546 -1.103 -0.461"], "intermediate 1": ["O 0.382 1.800 -1.235", "C 0.941 0.473 -1.150", "Si -0.277 -0.952 -1.402", "F 0.875 -2.055 -0.746", "F -0.253 -1.810 -2.807", "F -1.449 0.115 -2.125", "O 1.799 -1.640 1.884", "O -0.327 2.335 1.361", "O -0.628 -0.281 2.272", "O -1.381 -1.424 -0.230", "H -0.433 1.733 -1.761", "H 1.408 0.378 -0.158", "H 1.760 0.368 -1.887", "H 1.606 -1.863 0.954", "H -0.115 2.220 0.401", "H -1.165 2.822 1.375", "H -0.530 0.659 1.991", "H -0.965 -0.731 1.469", "H -2.259 -1.032 -0.351", "H 1.008 -1.117 2.145"], "saddle 2": ["O -0.299 -2.018 2.848", "C -0.808 -1.760 1.526", "Si -0.415 0.367 0.852", "F 0.585 0.481 2.224", "F -1.404 0.033 -0.468", "F -1.736 0.844 1.776", "O 0.960 -0.585 0.053", "O 0.854 -0.554 -2.678", "O 0.476 2.137 -2.413", "O 0.009 1.904 0.235", "H 0.164 -1.212 3.129", "H -1.896 -1.585 1.562", "H -0.704 -2.699 0.945", "H 0.241 -1.348 0.626", "H 0.898 -0.660 -0.936", "H 0.732 0.429 -2.708", "H -0.334 2.476 -2.823", "H 1.723 -0.716 -3.075", "H 0.676 2.366 0.761", "H 0.279 2.101 -1.438"], "the products' complex": ["O -1.258 -0.293 -1.693", "C -1.458 -1.589 -1.133", "Si 1.496 0.315 1.627", "F 2.715 1.108 2.407", "F 1.648 -0.959 2.761", "F 1.344 1.649 0.572", "O 1.886 -0.726 0.399", "O 1.385 -0.024 -2.236", "O -0.083 0.606 2.136", "O -1.948 1.404 0.326", "H -1.509 0.379 -1.010", "H -1.194 -2.335 -1.896", "H -2.512 -1.739 -0.842", "H 0.402 -0.059 -2.099", "H -0.402 -0.020 2.803", "H 1.572 0.891 -2.493", "H -0.818 -1.747 -0.248", "H 1.794 -0.367 -0.513", "H -1.272 1.169 1.010", "H -1.788 2.337 0.122"], "saddle 3": ["O -0.473 -1.847 0.307", "C 0.651 -1.315 1.045", "Si 0.526 0.517 1.587", "F 2.166 0.419 2.066", "F -0.053 0.473 3.145", "F 0.753 2.175 1.437", "O -1.032 0.680 0.803", "O 0.152 -1.133 -2.298", "O -1.667 0.928 -1.868", "O 1.594 0.834 -0.857", "H -1.179 -1.179 0.382", "H 1.556 -1.481 0.443", "H 0.780 -1.907 1.970", "H -1.521 1.469 1.079", "H -0.060 -1.560 -1.434", "H 1.233 1.673 -1.177", "H -0.556 -0.455 -2.370", "H -2.612 0.722 -1.919", "H 1.178 0.153 -1.433", "H -1.436 0.835 -0.909"], "intermediate 2": ["O 0.331 1.983 -0.365", "C 0.680 1.464 0.947", "Si -0.365 -0.057 1.519", "F -1.500 0.770 2.471", "F 0.704 -0.270 2.843", "F -1.043 -1.577 1.894", "O 0.955 -1.240 0.436", "O -1.381 0.025 0.060", "O -0.994 -0.993 -2.403", "O 1.550 0.012 -1.886", "H -0.540 1.585 -0.561", "H 1.755 1.224 0.926", "H 0.558 2.273 1.690", "H 0.548 -2.090 0.206", "H -1.159 -0.680 -1.471", "H -2.315 -0.129 0.259", "H 0.734 -0.364 -2.288", "H -1.008 -1.961 -2.350", "H 1.231 0.861 -1.498", "H 1.258 -0.839 -0.428"], "saddle 4": ["O -0.285 -1.375 1.166", "C 0.802 -0.440 1.341", "Si 0.114 1.651 0.806", "F 1.661 2.136 1.284", "F -0.459 1.903 2.373", "F -0.273 3.178 0.246", "O -1.371 0.908 0.316", "O -0.149 -2.586 -1.265", "O -0.501 -0.254 -2.675", "O 0.904 1.076 -0.761", "H -1.039 -0.807 0.896", "H 1.738 -0.966 1.066", "H 0.924 -0.191 2.408", "H -2.122 1.209 0.848", "H 0.738 -2.954 -1.396", "H -0.143 -2.212 -0.345", "H -0.409 -1.132 -2.226", "H 0.295 0.706 -1.454", "H 1.028 0.235 0.067", "H -1.454 -0.082 -2.696"]}, "run_times": ["search by a learned potential (OrbMol-v2) plus a model of solvation, 2 runs (11 to 20 atoms): 298 to 910 s each on 16 vCPUs (AMD EPYC, Intel Xeon).", "convergence of saddles, with the descents to their ends, by B3LYP-D4 in C-PCM water, in PySCF, 4 runs (20 atoms): 397 to 614 s each on 8 vCPUs (AMD EPYC).", "relaxation of the lowest candidates by B3LYP-D4 in C-PCM water, in PySCF, 4 runs (20 atoms): 222 to 366 s each on 8 vCPUs (AMD EPYC, Intel Xeon).", "vibrations by B3LYP-D4 in C-PCM water, in PySCF, 8 runs (20 atoms): 266 to 546 s each on 16 vCPUs (AMD EPYC, Intel Xeon).", "search by a learned potential (OrbMol-v2) plus a model of solvation, 4 runs (3 to 9 atoms): 10 to 93 s each on 4 vCPUs (AMD EPYC).", "relaxation of the lowest candidates by B3LYP-D4 in C-PCM water, in PySCF, 5 runs (3 to 11 atoms): 15 to 108 s each on 4 vCPUs (AMD EPYC).", "vibrations by B3LYP-D4 in C-PCM water, in PySCF, 5 runs (3 to 11 atoms): 7 to 101 s each on 4 vCPUs (AMD EPYC).", "def2-TZVPD single points in PySCF, in four functionals in SMD water, and in ωB97M-V also in C-PCM and a vacuum, 13 runs (3 to 20 atoms): 18 to 549 s each on 4 vCPUs (AMD EPYC, Intel Xeon)."]}